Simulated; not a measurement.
{"material": "amorphous Si₈₁H₁₉ at 2.291 g/cm³", "family": "covalent amorphous films", "design": {"base": "Si", "second": "H", "second_percent": 19, "third": null, "third_percent": 0, "fourth": null, "fourth_percent": 0, "packing": 102}, "nominal_atomic_percent": {"H": 19.0, "Si": 81.0}, "method": "One cell of this glass, which learned potentials quenched from the melt and DFT then relaxed. One cell's values scatter about the glass's. Springs hindered gas molecules from forming while it was hot, and where there is Si they also hinder any O from bonding to C or H. The density is an input. So fast a quench leaves far more dangling bonds than a real film has, and the composition may really crystallise or unmix. VASP then calculated the cells in r²SCAN+rVV10 at one k-point, without spin. A cell counts as relaxed if no force is over 0.15 eV/Å. A learned potential proposes how the ions follow a strain or a field, and directions in which it slides are pinned. That can leave one cell's modulus a fifth too high. The moduli are Voigt's averages, an upper bound. Neighbours are counted within 0.4 Å of the sum of their covalent radii but not across four-membered rings, and their means are over the atoms other than hydrogen. The mean bond length averages each kind of bond's median, and leaves out bonds to hydrogen. The formation energy is from the elements' crystals and molecules, whose runs had their own cutoff and k-meshes, with no correction. The electrons' responses are plain r²SCAN's. The spectrum is of independent electrons on a finer mesh, with the empty bands raised by HSE06's shift. The index is at 633 nm, from ε∞ in a finite field, with that spectrum's dispersion. A defect's absorption can pull a cell's index below √ε∞.", "check_against_measurements": {"summary": "Against measurements on deposited films, at their measured densities, this method's mean error, and its root-mean-square error in a change, were: Young's modulus 15% high and 31% (9 cases, and 4 with no value); index 31% high and 76% (10 cases, and 7 with no value); dielectric constant κ 4% low and 23% (13 cases, and 1 with no value). Over amorphous materials of all sorts, they were 1% high and 2% for 50 bond lengths, and 1% high and 13% for 53 coordination numbers. The index did no better than predicting no change. No formation energy or thermal conductivity was compared.", "properties": {"Young's modulus": {"bar": "missed, with an error in a change of 31%, against a bar of 22% and 143% for predicting no change", "least_change_taken_as_resolved": "37%"}, "dielectric constant κ": {"bar": "missed, with an error in a change of 23%, against a bar of 15% and 40% for predicting no change", "least_change_taken_as_resolved": "27%"}, "mean bond length": {"bar": "missed, with an error in a change of 2.7% among films, against a bar of 2% and 22% for predicting no change", "least_change_taken_as_resolved": "4%"}, "mean coordination number": {"bar": "missed, with an error in a change of 13% (15% among films), against a bar of 10% and 69% for predicting no change", "least_change_taken_as_resolved": "17%"}}, "failed": {"refractive index": "an error in a change of 76%, against a bar of 3.5% and 18% for predicting no change"}}, "atoms_in_the_cell": {"H": 22, "Si": 94}, "density_g_per_cm3": 2.291, "youngs_modulus_gpa": 97.25, "mean_coordination": 4.043, "mean_bond_length_angstrom": 2.323, "formation_energy_ev_per_atom": 0.249, "pressure_gpa": 4.744, "bulk_modulus_gpa": 70.45, "shear_modulus_gpa": 38.289, "failures": [], "structure_from_the_learned_potential": {"cubic_cell_side_angstrom": 12.45, "positions_angstrom": {"H": [[2.195, 8.715, 2.029], [6.987, 9.764, 0.501], [9.64, 5.9, 0.398], [5.82, 5.856, 11.297], [5.468, 5.341, 2.074], [9.8, 4.227, 10.798], [2.814, 6.746, 2.47], [7.521, 5.598, 0.478], [5.958, 9.527, 10.712], [4.913, 11.148, 0.542], [4.343, 6.575, 0.57], [9.777, 6.275, 9.464], [9.034, 3.618, 1.62], [8.041, 5.437, 10.591], [11.893, 7.53, 2.46], [6.11, 12.382, 11.647], [6.396, 11.335, 9.187], [7.37, 6.082, 8.182], [7.7, 7.877, 9.478], [7.882, 9.663, 11.314], [7.203, 6.437, 2.451], [4.567, 8.136, 1.63]], "Si": [[10.417, 0.799, 1.316], [4.837, 0.774, 3.008], [10.627, 9.139, 9.825], [1.711, 8.366, 0.667], [1.473, 0.108, 4.491], [2.824, 3.669, 3.264], [5.87, 5.576, 5.327], [2.256, 11.615, 6.601], [10.433, 9.292, 7.468], [3.36, 3.539, 9.636], [3.1, 1.111, 12.036], [7.367, 3.089, 7.594], [7.321, 1.432, 5.935], [9.001, 0.439, 3.082], [9.013, 9.479, 2.889], [1.895, 8.046, 8.7], [0.036, 2.658, 10.012], [11.442, 10.614, 5.814], [3.663, 7.261, 10.048], [3.512, 11.604, 0.75], [4.356, 2.709, 1.782], [3.093, 6.717, 12.24], [9.152, 0.107, 11.914], [6.351, 5.178, 7.575], [8.317, 3.948, 2.889], [1.301, 4.566, 10.072], [3.13, 11.631, 3.015], [2.764, 1.564, 8.324], [12.274, 2.235, 1.299], [5.394, 8.939, 7.501], [10.34, 9.52, 0.985], [9.58, 5.555, 3.989], [2.089, 10.304, 11.976], [0.449, 9.187, 4.597], [6.992, 1.939, 9.506], [7.047, 5.087, 11.624], [9.966, 5.503, 6.347], [6.023, 4.046, 2.547], [4.878, 9.203, 9.745], [5.656, 0.161, 8.918], [4.003, 3.209, 11.937], [8.746, 2.248, 4.369], [3.069, 4.508, 6.867], [11.042, 6.022, 12.353], [11.747, 5.21, 3.308], [5.362, 8.64, 2.765], [11.678, 11.338, 1.355], [3.348, 7.966, 6.91], [4.305, 5.397, 8.713], [11.907, 7.841, 1.001], [6.972, 10.076, 1.948], [2.515, 9.557, 5.543], [2.393, 5.969, 3.655], [10.538, 2.32, 5.799], [8.565, 10.613, 7.986], [4.82, 3.612, 4.544], [5.709, 10.587, 5.862], [11.95, 10.999, 9.71], [12.418, 4.559, 1.105], [10.205, 12.175, 8.624], [0.252, 11.636, 11.776], [12.253, 3.374, 4.659], [1.317, 10.356, 8.408], [10.293, 3.237, 9.81], [3.698, 6.221, 5.492], [6.338, 2.858, 11.557], [1.088, 2.083, 3.32], [7.559, 8.449, 8.111], [9.123, 7.633, 6.619], [0.817, 1.407, 11.825], [6.864, 12.395, 2.218], [4.469, 2.693, 7.256], [6.719, 7.041, 3.72], [2.023, 4.689, 12.296], [7.821, 11.541, 6.0], [12.236, 5.836, 6.684], [0.521, 1.853, 7.892], [4.503, 12.317, 6.85], [0.356, 6.363, 8.871], [10.955, 6.86, 10.166], [11.456, 0.392, 6.754], [9.169, 1.272, 9.955], [0.403, 6.8, 4.593], [4.247, 9.987, 4.159], [8.811, 7.708, 4.322], [0.727, 10.902, 3.07], [9.654, 3.598, 7.582], [3.649, 0.271, 9.988], [9.54, 11.103, 4.45], [9.264, 10.181, 11.451], [0.889, 3.805, 6.635], [6.999, 0.77, 0.061], [3.04, 10.544, 9.924], [5.168, 1.422, 5.216]]}}, "structure_relaxed_by_dft": {"cubic_cell_side_angstrom": 12.45, "positions_angstrom": {"H": [[2.172, 8.743, 2.006], [7.069, 9.895, 0.547], [9.59, 5.983, 0.473], [5.833, 5.735, 11.078], [5.513, 5.64, 2.117], [9.834, 4.208, 10.851], [2.74, 6.67, 2.367], [7.34, 5.64, 0.476], [5.964, 9.482, 10.652], [4.859, 11.076, 0.551], [4.377, 6.621, 0.468], [9.768, 6.248, 9.477], [8.865, 3.69, 1.617], [8.144, 5.412, 10.651], [11.932, 7.567, 2.452], [6.059, 12.369, 11.698], [6.39, 11.294, 9.251], [7.327, 6.134, 7.779], [7.63, 7.793, 9.506], [7.814, 9.616, 11.241], [7.403, 6.628, 2.403], [4.65, 8.112, 1.526]], "Si": [[10.375, 0.83, 1.216], [5.017, 0.972, 3.087], [10.638, 9.094, 9.908], [1.716, 8.372, 0.629], [1.529, 12.4, 4.273], [2.668, 3.603, 3.253], [5.856, 5.396, 5.089], [2.255, 11.652, 6.521], [10.513, 9.232, 7.576], [3.434, 3.568, 9.79], [3.161, 1.107, 12.071], [7.519, 3.035, 7.627], [7.361, 1.402, 5.973], [9.074, 0.476, 3.058], [9.075, 9.504, 2.919], [1.892, 8.008, 8.593], [0.082, 2.632, 10.016], [11.511, 10.534, 5.949], [3.667, 7.268, 9.958], [3.471, 11.576, 0.78], [4.484, 2.95, 1.981], [3.092, 6.716, 12.173], [9.12, 0.05, 11.865], [6.382, 5.029, 7.389], [8.276, 4.024, 2.954], [1.331, 4.551, 10.095], [3.39, 11.823, 3.042], [2.743, 1.637, 8.39], [12.235, 2.231, 1.216], [5.424, 8.891, 7.437], [10.289, 9.482, 0.943], [9.582, 5.579, 4.053], [2.068, 10.31, 11.936], [0.455, 9.15, 4.581], [6.949, 1.904, 9.501], [7.057, 5.046, 11.592], [9.94, 5.467, 6.389], [5.989, 4.424, 2.85], [4.875, 9.222, 9.673], [5.653, 0.095, 8.897], [4.077, 3.187, 12.093], [8.746, 2.27, 4.383], [2.956, 4.628, 6.912], [10.99, 6.019, 12.392], [11.737, 5.202, 3.323], [5.368, 8.63, 2.709], [11.601, 11.332, 1.247], [3.363, 7.981, 6.788], [4.391, 5.359, 8.661], [11.915, 7.854, 0.983], [7.007, 10.11, 2.016], [2.551, 9.601, 5.415], [2.337, 5.919, 3.58], [10.566, 2.288, 5.795], [8.593, 10.546, 7.926], [4.114, 3.542, 5.127], [5.811, 10.537, 5.819], [11.959, 10.956, 9.678], [12.38, 4.565, 1.104], [10.172, 12.133, 8.634], [0.246, 11.652, 11.723], [12.258, 3.337, 4.628], [1.334, 10.335, 8.345], [10.33, 3.195, 9.883], [3.719, 6.23, 5.362], [6.382, 2.802, 11.594], [0.977, 1.979, 3.248], [7.554, 8.393, 8.14], [9.181, 7.613, 6.707], [0.884, 1.397, 11.81], [6.928, 12.428, 2.286], [4.491, 2.789, 7.475], [6.804, 7.127, 3.688], [2.026, 4.672, 12.349], [7.928, 11.506, 5.908], [12.2, 5.805, 6.698], [0.506, 1.816, 7.884], [4.559, 12.21, 6.802], [0.35, 6.322, 8.883], [10.951, 6.819, 10.195], [11.425, 0.333, 6.783], [9.139, 1.254, 9.936], [0.404, 6.776, 4.627], [4.335, 10.039, 4.098], [8.87, 7.767, 4.416], [12.315, 11.039, 3.39], [9.769, 3.551, 7.633], [3.667, 0.301, 10.001], [9.835, 11.156, 4.365], [9.191, 10.138, 11.433], [0.836, 3.771, 6.623], [7.009, 0.721, 0.09], [3.044, 10.576, 9.882], [5.169, 1.456, 5.343]]}}, "run_times": ["melt and quenches on learned NEPs in LAMMPS, and an anneal on PET-MAD-S 1.6, 6 runs (115 to 116 atoms): 3,124 to 3,694 s each on 4 vCPUs (AMD EPYC, Intel Xeon).", "r²SCAN+rVV10 relaxation in VASP, 6 runs (115 to 116 atoms): 187 to 711 s each on 16 vCPUs (AMD EPYC, Intel Xeon).", "r²SCAN response to a field in VASP, 3 runs (115 to 116 atoms): 740 to 1,409 s each on 16 vCPUs (AMD EPYC, Intel Xeon).", "r²SCAN+rVV10 force constants in VASP, 3 runs (115 to 116 atoms): 286 to 499 s each on 16 vCPUs (AMD EPYC, Intel Xeon).", "r²SCAN+rVV10 elastic constants in VASP, 6 runs (115 to 116 atoms): 367 to 789 s each on 16 vCPUs (AMD EPYC, Intel Xeon).", "HSE06 levels in VASP, 4 runs (115 to 116 atoms): 39 to 74 s each on 16 vCPUs (AMD EPYC, Intel Xeon).", "r²SCAN optical spectrum in VASP, 4 runs (115 to 116 atoms): 174 to 295 s each on 16 vCPUs (AMD EPYC, Intel Xeon).", "r²SCAN response to a field in VASP, with no result: 29 s on 16 vCPUs (Intel Xeon)."]}